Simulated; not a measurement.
{"material": "amorphous In₆₈Zn₃₂ oxide", "nominal_atomic_percent": {"In": 29.06, "O": 57.26, "Zn": 13.68}, "how_its_cells_were_made": "The learned potential PET-MAD-S 1.6 cooled 6 melts of about 102 atoms (starting temperature 3100 to 3400 K) at 69 to 210 K/ps, with its pressure corrected to DFT's, to 45% of their starting temperature, and then to 300 K in a few ps. VASP, in r²SCAN+rVV10 without spin, then relaxed each glass's atoms and volume at 0 K. Springs kept the hot anions from pairing. So fast a quench leaves more disorder than a real glass has, and the composition may really crystallise or unmix.", "cells": 6, "density": {"method": "The volume that VASP's r²SCAN+rVV10 gave after the learned potential's quench.", "known_error": "It was 4% from the measured density (root mean square) in 45 oxide glasses and dense films.", "g_per_cm3": 6.58}, "thermal_conductivity": {"method": "Calculated by the harmonic theory of Allen and Feldman, in r²SCAN+rVV10 without spin, by our plane-wave PAW DFT code. That relaxed each cell's atoms again at its volume, to 0.003 eV/Å, and found its force constants by perturbation theory, at 500 eV and Γ. They were interpolated to 4×4×4 wavevectors, with the long-ranged forces of the Born charges. A mode's diffusivity sums its couplings to the others by the heat flux, and we gave that sum's delta function a Gaussian's standard deviation of 0.92 to 1 meV, which is four spacings of the lower half of the modes. The modes have Bose–Einstein statistics, and the structure is frozen at every temperature. Anharmonicity, the long free paths of sound waves, any electrons' heat and a film's interfaces are left out.", "known_error": "It usually reads low, and it failed its check on films. For about 55 bulk oxide glasses at room temperature, it gave a median 0.8 of the measured value, and 0.65 to 1.1 for eight in ten. About a quarter of those were measured as diffusivities, which we multiplied by our own heat capacities. For 19 oxide and nitride films the median was 0.8 too, but that range was 0.5 to 1.6, and it predicted the changes between one laboratory's films no better than assuming none. In–Zn and In–Ga–Zn oxides read 0.45 to 0.75, and no oxide of Hf or Zr could be checked. Other temperatures are nearly unchecked, and the cold values can be much lower still, as Si₃N₄'s was at 100 K.", "numerical_tests": "In tests on three to fourteen oxide cells each, other k-points, a higher cutoff or HSE06 moved the value at 300 K by under 2%. Twice the atoms moved Al₂O₃'s by 2%, and SiO₂'s by −1 ± 8%. VASP's force constants, with our own sum, agreed within 3% in two cells.", "at_300_k_w_per_m_k": 0.813, "its_standard_error_over_the_cells": 0.02, "by_cell_at_300_k_w_per_m_k": {"1": 0.816, "2": 0.823, "3": 0.803, "4": 0.817, "5": 0.752, "6": 0.87}, "thermal_diffusivity_at_300_k_mm2_per_s": 0.317, "by_temperature_w_per_m_k": {"100 K": 0.468, "150 K": 0.61, "200 K": 0.705, "250 K": 0.77, "300 K": 0.813, "400 K": 0.865, "500 K": 0.892, "600 K": 0.908}}, "minimum_thermal_conductivity": {"method": "Cahill and Pohl's formula, for comparison, with the speeds of sound from Voigt's averages of VASP's r²SCAN+rVV10 elastic constants. For those a learned potential proposed how the ions follow a strain.", "known_error": "For about 75 oxides and nitrides, the value at 300 K was a median 1.0 times the measured one, and 0.7 to 1.6 for eight in ten. Such cells' Young's moduli average about a fifth under the measured ones, so the speeds are probably a tenth low.", "longitudinal_and_transverse_speeds_km_per_s": [5.0, 2.47], "at_300_k_w_per_m_k": 0.9, "at_high_temperature_w_per_m_k": 1.0}, "thermodynamics": {"method": "Our harmonic sums over the same r²SCAN+rVV10 modes of our DFT code, at constant volume.", "known_error": "They weren't checked against measurements. They leave out anharmonicity, expansion, the glass transition and the configurational entropy.", "heat_capacity_j_per_g_k": {"100 K": 0.181, "150 K": 0.26, "200 K": 0.319, "250 K": 0.36, "300 K": 0.39, "400 K": 0.425, "500 K": 0.445, "600 K": 0.456}, "vibrational_entropy_at_300_k_j_per_k_and_mole_of_atoms": 22.9, "zero_point_energy_mev_per_atom": 58.6}, "vibrations": {"method": "Our sums over the same harmonic r²SCAN+rVV10 modes and Allen–Feldman diffusivities of our DFT code, with the cells pooled. A participation ratio is 1 where all atoms share a mode's energy equally.", "known_error": "They weren't checked against measurements. In four cells of various glasses, VASP's wavenumbers agreed within about 5 cm⁻¹ (root mean square). So small a cell describes the lowest band poorly, and overstates a localised mode's participation ratio.", "columns": ["per cent of the modes", "their mean diffusivity in mm²/s", "per cent of the conductivity at 300 K", "their mean participation ratio at Γ", "per cent of the infrared intensity at Γ, by the Born charges of every cell"], "by_wavenumber_per_cm": {"0 to 50": [1.9, 0.865, 6.3, 0.2, 0.2], "50 to 100": [10.5, 0.456, 18.6, 0.29, 1.3], "100 to 150": [13.4, 0.407, 20.7, 0.32, 2.0], "150 to 200": [9.9, 0.386, 14.2, 0.36, 3.2], "200 to 250": [8.5, 0.251, 7.6, 0.35, 5.2], "250 to 300": [6.7, 0.171, 3.9, 0.3, 10.2], "300 to 350": [7.1, 0.222, 5.1, 0.28, 16.7], "350 to 400": [7.0, 0.262, 5.5, 0.27, 18.8], "400 to 450": [7.0, 0.28, 5.5, 0.28, 16.7], "450 to 500": [6.9, 0.257, 4.6, 0.27, 11.3], "500 to 550": [7.0, 0.232, 3.9, 0.25, 5.9], "550 to 600": [6.3, 0.2, 2.7, 0.22, 4.1], "600 to 650": [5.1, 0.115, 1.2, 0.14, 2.9], "650 to 700": [2.4, 0.053, 0.2, 0.05, 1.3], "700 to 750": [0.3, 0.01, 0.0, 0.02, 0.2]}}, "dielectric_response": {"method": "Perturbation theory in r²SCAN+rVV10 by our DFT code, on a shifted 2×2×2 mesh, with the ions' part from the harmonic modes at Γ. One soft mode can dominate that part in a cell, so these are medians over every cell.", "known_error": "These weren't themselves checked against measurements. In 356 oxide cells both constants were a median 2% above those of a method in VASP, whose static constant erred by about 25% against measured oxides. That one was 1.6 to 1.8 times too high for five of nine films with much La or Zr, and only 0.4 to 0.6 of the four highest measured constants, those of Nb₂O₅, SrTa₂O₆, LaLuO₃ and a bismuth borate.", "electronic_dielectric_constant": 4.55, "static_dielectric_constant": 15.1, "mean_born_charges_e": {"In": 3.22, "O": -2.15, "Zn": 2.15}}, "notes_on_the_results": {"remarks": ["1 of the 6 melts showed Bragg peaks at first, and ended amorphous only when cooled again, faster."]}, "run_times": ["r²SCAN+rVV10 relaxation, perturbation theory with a field and Allen–Feldman sums in our DFT code, 6 runs (98 to 103 atoms): 630 to 843 s each on 16 vCPUs (AMD EPYC)."]}